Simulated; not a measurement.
{"formula": "Zn2MoO4(TeO3)", "space_group": "P2_1", "property": "relaxed structure and ground state", "method": {"name": "LDA", "program": "dft", "in_general": "The crystal is relaxed with density functional theory in a plane-wave PAW code, using LDA, the local density approximation, with spin. DFT starts from a learned potential's guess (PET-MAD or PET-OMat) where that lies near the starting structure, and from the starting structure too where the guess goes far. A few collinear magnetic orders are tried wherever a moment survives, and the relaxation keeps the starting symmetry unless such an order lowers it. All this is at 0 K, for perfectly ordered crystals, without zero-point energy, spin–orbit coupling, a Hubbard U or long-range dispersion forces.", "caveats": ["Its PAW files were made for PBE, and in tests two programs' LDA formation energies typically differed by 0.01 eV per atom, and by 0.02 in oxides."]}, "structure": {"cell": {"a": 5.092, "b": 8.211, "c": 7.056, "beta": 98.79}, "sites": [["Zn", "2a", 0.0188, 0, 0.2573], ["Zn", "2a", 0.4498, 0.185, 0.9911], ["Mo", "2a", 0.4242, 0.6772, 0.4919], ["Te", "2a", 0.0135, 0.8982, 0.8421], ["O", "2a", 0.1873, 0.3534, 0.9587], ["O", "2a", 0.2155, 0.7039, 0.8499], ["O", "2a", 0.231, 0.5141, 0.5531], ["O", "2a", 0.2368, 0.8572, 0.4579], ["O", "2a", 0.2541, 0.9932, 0.0461], ["O", "2a", 0.2777, 0.2031, 0.3385], ["O", "2a", 0.4982, 0.1223, 0.7338]], "relaxed_in": "LDA", "starting_structure": "a measured one from the Crystallography Open Database", "before_relaxation": {"space_group": "P2_1", "cell": {"a": 5.178, "b": 8.409, "c": 7.241, "beta": 99.35}, "sites": [["Zn", "2a", 0.022, 0, 0.2605], ["Zn", "2a", 0.4488, 0.1796, 0.9894], ["Mo", "2a", 0.4222, 0.6718, 0.4842], ["Te", "2a", 0.0161, 0.8909, 0.855], ["O", "2a", 0.1885, 0.3497, 0.9567], ["O", "2a", 0.2038, 0.6986, 0.8655], ["O", "2a", 0.2233, 0.5185, 0.551], ["O", "2a", 0.2439, 0.848, 0.4499], ["O", "2a", 0.2551, 0.9883, 0.0461], ["O", "2a", 0.2916, 0.1963, 0.3427], ["O", "2a", 0.4939, 0.1125, 0.7319]]}}, "values": {"volume_Å3_per_atom": 13.25, "density_g_per_cm3": 5.31, "formation_energy_eV_per_atom": -1.786, "band_gap_eV": 3.18, "least_direct_gap_eV": 3.25, "magnetic_order": "none"}, "measured": ["Measured at 293 K: a = 5.178 Å, b = 8.409 Å, c = 7.241 Å and β = 99.35° (Nguyen et al., Inorganic Chemistry, 2011; COD 4325287). The relaxed volume is 6.3% smaller. In the measured cell, the relaxed fractional coordinates put every atom within 0.14 Å of its measured place."], "notes_on_the_results": {"notes": ["Relaxed Zn₂MoO₄(TeO₃): space group P2_1, 22 atoms in the primitive cell, 13.25 Å³ per atom, 5.31 g/cm³", "Neighbours: Zn1 has 6 O at 1.99 to 2.15 Å. Zn2 has 5 O (4 at 1.90 to 1.94 and 1 at 2.73 Å) [ZnO₄ tetrahedron, angles 97 to 124°; 1 more O at 2.98 Å]. Mo has 4 O (1 at 1.75, 2 at 1.76 and 1 at 1.80 Å) [MoO₄ tetrahedron, angles 104 to 112°]. Te has 4 O (3 at 1.89 to 1.91 and 1 at 2.41 Å) [TeO₃ trigonal pyramid]. O1 and O5 have 1 Te at 1.90 to 1.91 Å and 2 Zn at 1.91 to 2.09 Å. O2 has 1 Te at 1.89 Å and 2 Zn at 1.90 and 2.13 Å. O3, O4 and O7 have 1 Mo at 1.75 to 1.76 Å and 1 Zn at 1.94 to 2.03 Å (Mo–O–Zn 131 to 149°). O6 has 1 Mo at 1.80 Å, 2 Zn at 2.15 and 2.73 Å and 1 Te at 2.41 Å. The shortest Zn–Mo distance is 3.40 Å and Zn–Zn 3.45 Å.", "Formation energy: −1.786 eV per atom, from hcp Zn (space group P6_3/mmc), bcc Mo (space group Im-3m), trigonal Te (space group P3_121) and O₂ molecules.", "Magnetism: no moments survive from a start with parallel spins.", "Band gap (LDA): 3.18 eV, indirect, from a point near k = (0, 0.34, 0) to Γ. At their nearest, the two edges' k-points lie 0.26 Å⁻¹ apart. The least direct gap is 3.25 eV, at a point near k = (0, 0.22, 0). Here k is in the reciprocal axes of the conventional cell."]}, "run_times": {"this_calculation": ["The learned potential PET-MAD, first guess at the structure, which DFT may not use (22 atoms): 12 s on 4 vCPUs (AMD EPYC).", "LDA single point, 2 runs (22 atoms): 54 s (36 k-points, spin-polarised) and 80 s (144 k-points) on 4 vCPUs (Intel Xeon).", "LDA relaxation (22 atoms, 36 k-points, 9 steps): 26 s on 16 vCPUs (Intel Xeon).", "LDA single point with band energies (22 atoms, 36 k-points, bands at 95 k-points): 30 s on 16 vCPUs (Intel Xeon).", "LDA single point with band energies, 2 runs (22 atoms, 36 k-points): 35 s (bands at 8 k-points) and 45 s (bands at 21 k-points) on 4 vCPUs (Intel Xeon).", "Together these used 30 vCPU-minutes."]}}